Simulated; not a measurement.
{"formula": "BaAlF5", "space_group": "P2_12_12_1", "property": "Pockels effect", "method": {"name": "r²SCAN perturbation theory for χ⁽²⁾, the Raman tensors, the Born charges and the vibrations at Γ, in a clamped cell at 0 K and at low optical frequency", "program": "The DFT code, with our own scripts for combining those by Veithen, Gonze and Ghosez's formula", "known_error": "In our tests on ten bulk crystals with gaps over 1.5 eV in r²SCAN, a main entry was typically 16% from the measured one and 0.6 to 1.3 times it, but three or four times off against films of AlN and GaN, and other entries were rougher."}, "notes": ["r is in Voigt's notation, with x, y and z along a, b and c. Symmetry gives the entries that aren't listed, and all change sign in the inverted crystal.", "Each largest value is over all polarisations of the light and directions of the field. The field's sense, which isn't given, is the one that makes r positive, and its parts' signs follow that.", "A field E changes the refractive index n by −n³rE/2.", "The remaining notes are on the crystal's structure and ground state.", "The gap of a halide in r²SCAN is typically 25 to 35% too narrow, by our tests."], "structure": {"cell": {"a": 4.873, "b": 5.625, "c": 13.695}, "sites": [["Ba", "4a", 0.2272, 0.1592, 0.3422], ["Al", "4a", 0.1787, 0.1492, 0.0841], ["F", "4a", 0.0269, 0.8444, 0.4988], ["F", "4a", 0.0495, 0.8999, 0.0197], ["F", "4a", 0.1074, 0.6492, 0.3318], ["F", "4a", 0.15, 0.0484, 0.667], ["F", "4a", 0.2008, 0.5954, 0.6483]], "relaxed_in": "r²SCAN", "starting_structure": "a measured one from the Crystallography Open Database"}, "values": {"largest_r_pm_per_V": 0.7, "largest_n3r_pm_per_V": 2.29, "largest_n3r_over_the_permittivity_along_the_field_pm_per_V": 0.28, "of_the_largest_r": {"light_polarised": "at θ = 45° from z and φ = 3° from x", "field": "at θ = 89° from z and φ = 88° from x", "electrons_part_pm_per_V": 0.11, "ions_part_pm_per_V": 0.59, "clamped_permittivity_along_the_field": 8.29, "vibrations_that_give_most": [{"frequency_cm-1": 110, "part_pm_per_V": 0.42, "kinetic_energy": "58% on F and 37% on Ba"}]}, "r_pm_per_V": {"r52": 0.7, "r41": 0.61, "r63": 0.35}, "electrons_parts_pm_per_V": {"r52": 0.11, "r41": 0.11, "r63": 0.11}, "ions_parts_pm_per_V": {"r52": 0.59, "r41": 0.5, "r63": 0.24}, "refractive_indices_for_light_polarised": {"along a": 1.479, "along b": 1.489, "along c": 1.494}}, "ground_state": {"method": "r²SCAN", "program": "dft", "energy_above_hull_meV_per_atom": 0, "magnetic_order": "none"}, "notes_on_the_results": {"notes": ["The electrons' response keeps r²SCAN's own gap, which is about 8.7 eV on its k-mesh, though a mesh can miss the band edges. The cell is clamped, as above its acoustic resonances, so the part that a piezoelectric strain adds is left out.", "The product n³r is largest for about the same light and field as r.", "The ratio of n³r to the clamped permittivity along the field is largest for about the same light and field as r."]}, "run_times": {"this_property": ["r²SCAN DFPT Raman tensors and χ⁽²⁾ with their ground state (28 atoms, 24 k-points, 40-point k-mesh for the density and further k-points of its own for the field's response): 67 s on 16 vCPUs (AMD EPYC).", "r²SCAN DFPT Γ-point phonons, permittivity and Born charges with their ground state (28 atoms, 24 k-points, further k-points of its own for the field's response): 2.4 min on 16 vCPUs (AMD EPYC).", "Together these used 57 vCPU-minutes."]}}